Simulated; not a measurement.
{"formula": "Mo0.238Cr0.762Si2", "space_group": "P6_222", "property": "random alloy", "of": {"alloy": "Mo1-xCrxSi2", "x": 0.762}, "method": {"name": "r²SCAN on a special quasirandom cell of 126 atoms, at 0 K and without the entropy of mixing; the gap is HSE06's without spin–orbit coupling, self-consistent on one k-point, plus what a dense mesh adds in the end members, and with degenerate band edges averaged", "program": "The DFT code, and icet 4.0 for the arrangement", "known_error": "In our tests on eight compounds of Cr, Fe, Co or Ni without moments, HSE06's gap was always wider than the measured one, by 0.5 to 2.3 eV, about as much as it lay above plain r²SCAN's; in 15 alloys, mostly of tetrahedral semiconductors, its bowing was 0.2 eV off on average."}, "notes": ["The distances are means over each shared site's 10 nearest atoms.", "The formation energy is relative to bcc Mo, antiferromagnetic bcc Cr and diamond Si.", "r²SCAN puts the magnetic metals Cr, Fe and Co too low in energy beside many of their compounds, so one that has been made can seem unstable, most of all where that element is among its competing phases. In our tests, the formation energies of CoSb, Co₂P, Zr₂Co, HfCo₂, FeGe, FeSi and Cr₃Si lay about 0.1 to 0.2 eV per atom above measured ones, but those of Pt's alloys with Cr or Fe (CrPt₃, FePt, FePt₃ and Fe₃Pt) lay about as far below."], "values": {"band_gap_eV": 1.19, "band_gap_with_spin_orbit_eV": null, "gap_type": "indirect", "valence_top_at": "L", "conduction_bottom_at": "M", "least_direct_gap_eV": 1.49, "gaps_to_the_conduction_edge_at_other_points_eV": {"K": 1.52}, "bowing_at_this_x_eV": -0.09, "end_members_gaps_in_this_structure_eV": {"MoSi2": 0.54, "CrSi2": 1.38}, "mixing_energy_meV_per_atom": 17.3, "interaction_parameter_eV_per_shared_site": 0.287, "formation_energy_eV_per_atom": -0.275, "density_g_per_cm3": 5.46, "volume_Å3_per_atom": 12.03, "volume_above_vegards_law_percent": 0.5, "mean_nearest_neighbour_distances_Å": {"Mo–Si": 2.56, "Cr–Si": 2.52}}, "structure": {"cell": {"a": 4.426, "c": 6.381}, "sites": [[{"Mo": 0.238, "Cr": 0.762}, "3c", 0.5, 0, 0], ["Si", "6i", 0.1655, 0.331, 0]], "relaxed_in": "r²SCAN", "starting_structure": "one between the relaxed MoSi2 and CrSi2, both begun in the structure of MoSi2, which is a calculated one from the Materials Project"}, "ground_state": {"method": "r²SCAN", "program": "dft", "energy_above_hull_meV_per_atom": 41}, "notes_on_the_results": {"notes": ["The gap with spin–orbit coupling has no value, since an end member's gap in r²SCAN is too narrow for the coupling's change to be told. Taken as it stands, the coupling's change of 0.00 eV would give 1.19 eV.", "Among measured and predicted phases the hull is of CrSi2 (I4/mmm) and MoSi2 (I4/mmm), and lies 24 meV per atom below the end members in this structure, from which the mixing energy is taken.", "The structure is the supercell's average, in MoSi2's symmetry, and the atoms lie up to 0.08 Å from its sites. A learned potential took the relaxation's first steps, and DFT finished it.", "The CrSi₂ on the hull lies 21 meV per atom below a measured form, which is in space group P6_422 (COD 1532201)."]}, "run_times": {"this_property": ["r²SCAN single point, 7 runs (9 atoms): from 5 s (100 k-points, spin-polarised) to 11 s (112 k-points) on 4 vCPUs, summing to 64 s.", "r²SCAN relaxation, 2 runs (9 atoms, 245 k-points, 5 steps): 10 to 14 s each on 4 vCPUs (AMD EPYC).", "r²SCAN relaxation (126 atoms, 2×2×2 k-mesh, 5 steps): 81 s on 16 vCPUs (AMD EPYC).", "r²SCAN single point with band energies, 7 runs (9 atoms): from 5 s (245 k-points, bands at 11 k-points) to 14 s (245 k-points, bands at 111 k-points) on 4 vCPUs (AMD EPYC), summing to 57 s.", "r²SCAN single point with band energies (126 atoms, 1 k-point, bands at 7 k-points): 40 s on 16 vCPUs (AMD EPYC).", "The learned potential PET-OMat, first guess at the structure, which DFT may not use (9 atoms): 7 s on 4 vCPUs (Intel Xeon).", "The learned potential PET-MAD, relaxations of the shaken end members, with the choice of their supercell (126 atoms): 31 s on 4 vCPUs (Intel Xeon).", "HSE06 single point with band energies, 4 runs (9 atoms, bands at 4 k-points): from 12 s (14 k-points) to 22 s (144 k-points) on 16 vCPUs (AMD EPYC), summing to 70 s.", "icet and the learned potential PET-MAD, search for a special quasirandom structure, and its relaxation to start DFT from (126 atoms): 38 s on 4 vCPUs (Intel Xeon).", "r²SCAN+SOC single point with band energies, 2 runs (9 atoms, 14 k-points, bands at 4 k-points): 13 to 14 s each on 4 vCPUs (AMD EPYC).", "HSE06 single point with unfolded bands (126 atoms, 1 k-point, bands at 3 k-points): 32 min on 16 vCPUs (AMD EPYC).", "Together these used 9.7 vCPU-hours.", "Its runs, timed or not, include those on its pure end members."]}}